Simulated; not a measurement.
{"formula": "BaReO4", "space_group": "I4_1/a", "property": "magnetic ground state among collinear orders", "method": {"name": "r²SCAN", "program": "dft", "known_error": "On insulators without a U in our tests, it told rightly whether a magnet has a net moment or is an antiferromagnet in 124 of 135, missed measured ordered moments by 0.4 μB on average, and gave an order to 9 of 22 that really have none. Its competing phases and elements may have used any of our builds. Put on one zero, their energies agreed within 0.13 meV per atom in nine of ten, but about one magnetic run in fifty ended in another state."}, "notes": ["The moments are spins alone, and a site's is that within a sphere whose radius is about 0.4 of its atom's shortest bond. That holds only a third to three quarters of a 4d or 5d ion's spin.", "The values with spin–orbit coupling rest on a further run, with no atom moved and the spins started along c. All the others leave it out.", "The magnetic orders were compared without spin–orbit coupling, which is strong on Re, and can change which is lowest."], "caution": "Some of these results are doubtful; see the notes after them.", "structure": {"origin_choice": 2, "cell": {"a": 5.698, "c": 12.553}, "sites": [["Ba", "4a", 0, 0.25, 0.125], ["Re", "4b", 0, 0.25, 0.625], ["O", "16f", 0.1198, 0.0031, 0.693]], "relaxed_in": "r²SCAN", "starting_structure": "a calculated one, made by putting other elements into a structure from the Materials Project or the Crystallography Open Database and relaxing it with the learned potential PET-OMat"}, "values": {"magnetic_order": "antiferromagnetic", "kind_of_order_is_decided_in_this_method": true, "net_moment_μB_per_formula_unit": 0.0, "site_moments_μB": {"Re": [0.31, -0.31], "O": [0.06, -0.06]}, "with_spin_orbit": {"sizes_of_spin_moments_μB": {"Re": 0.3}}, "without_it_on_the_same_k_points": {"sizes_of_spin_moments_μB": {"Re": 0.31}}, "list_of_orders": [{"order": "the ground state's order (spins opposed in 1/4 of the Re–Re pairs at 4.24 Å and half at 5.70 Å)", "energy_meV_per_magnetic_atom": -1.6}, {"order": "spins opposed in 3/4 of the Re–Re pairs at 4.24 Å and half at 5.70 Å", "energy_meV_per_magnetic_atom": -0.1}, {"order": "parallel spins", "energy_meV_per_magnetic_atom": 0}, {"order": "spins opposed in half of the Re–Re pairs at 4.24 Å and all at 5.70 Å", "energy_meV_per_magnetic_atom": 0.9}, {"order": "spins opposed in all of the Re–Re pairs at 4.24 Å and none at 5.70 Å", "energy_meV_per_magnetic_atom": 2.0}]}, "ground_state": {"method": "r²SCAN", "program": "dft", "energy_above_hull_meV_per_atom": 21}, "notes_on_the_results": {"notes": ["By their coarse meshes of k-points, the list's energies can be several meV off.", "Spins are opposed in 1/4 of the Re–Re pairs at 4.24 Å and in half at 5.70 Å. The spins form (101) layers 1.3 to 3.9 Å apart, two up and two down.", "This is the lowest state found from seven collinear starts. The list's distances and energies, per Re, are from rougher runs with fewer k-points, on the structure relaxed from parallel spins. With the full k-points, and relaxed only where that promised a gain, this state lies 1.6 meV per Re below parallel spins. Relaxing this order promised next to no gain, so its structure is the one to which the parallel start relaxed. The list leaves out further states, from +1.0 up.", "Without a U, the gap in r²SCAN of a compound with moments on an open d shell can be several times too narrow."]}}